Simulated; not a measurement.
{"formula": "CuInW2O8", "space_group": "C2/c", "property": "point defect", "of": {"defect": "Gd on In's site"}, "method": {"name": "r²SCAN supercell at one k-point, searched from several starting structures in PBEsol, relaxed in VASP, given its energies by single points in our DFT code, corrected for its size, and set against HSE06's band edges, with the 4f electrons of Gd held in the core, as many as Gd³⁺ has, but only in VASP", "program": "VASP 6.6.1 for the supercells' structures, with our DFT code for their energies, our DFT code for the band edges and the permittivity, and pydefect 0.10.1 for the correction", "known_error": "This sort of defect wasn't checked systematically, but donors' levels deeper than 0.1 eV were 0.4 eV from measured ones on average, and anion vacancies' 0.6 eV; any level at which the 4f shell of Gd gains or loses an electron is missing, and so is any charge that needs one; formation energies were 0.5 eV off for Schottky and Frenkel pairs, nearly all in halides, and a like calculation of neutral oxygen vacancies was 0.8 eV off. All those tests but the oxygen vacancies' had VASP's energies for the supercells, and not our DFT code's. The cells weren't relaxed again in our DFT code, which would usually change the energies only slightly."}, "notes": ["Charges from +2 to −2 were calculated, in a supercell of 96 atoms whose images lie 9.9 Å apart. There, at one mean-value k-point, away from Γ, VASP relaxed 15 defect structures with PBEsol, and then, with r²SCAN, the best at each charge that the defect held. A relaxation stops, often at its first step in the second functional, once it is predicted to gain under 4 meV more in the first or 8 meV in the second, and that gain is counted. One that runs out of steps may have up to 50 meV left. The size correction (after Kumagai and Oba) uses a static permittivity of 14 to 22 by axis.", "O₂ is taken as no richer than at 1000 K and 1 bar, and all else is at 0 K.", "An electron that might trap itself beside it wasn't sought. Only the nearest neighbours are listed, so longer bonds may be left out.", "The remaining notes are on the crystal's structure and ground state.", "r²SCAN puts Cu's and Ag's filled d levels too high, so such a compound's gap is typically 0.8 to 1.5 eV too narrow, and can close."], "structure": {"cell": {"a": 9.583, "b": 11.667, "c": 4.97, "beta": 91.46}, "sites": [["Cu", "4e", 0, 0.1554, 0.25], ["In", "4e", 0, 0.6619, 0.25], ["W", "8f", 0.2412, 0.0883, 0.7474], ["O", "8f", 0.1187, 0.1877, 0.5963], ["O", "8f", 0.1292, 0.3178, 0.1024], ["O", "8f", 0.1454, 0.4474, 0.5618], ["O", "8f", 0.1419, 0.0502, 0.0563]], "relaxed_in": "r²SCAN", "starting_structure": "a measured one from the Crystallography Open Database"}, "values": {"host_band_gap_eV": 1.68, "stable_charges": [0], "transition_levels": [], "formation_energy_with_fermi_level_at_valence_band_top_eV": {"0": 0.49}, "formation_energy_with_fermi_level_in_mid_gap_eV": 0.49, "growth_for_these_energies": {"favours_the_defect": "most", "chemical_potentials_from_elements_at_0_K_eV": {"Gd": -7.92, "In": -2.42}, "in_equilibrium_with": ["elemental Cu", "solid CuO from the Materials Project", "solid WO₃ from the Materials Project", "solid Gd₂W₃O₁₂ from the Materials Project"]}}, "ground_state": {"method": "r²SCAN", "program": "our DFT code", "energy_above_hull_meV_per_atom": 0, "magnetic_order": "none"}, "notes_on_the_results": {"notes": ["Aligned by the mean electrostatic potential, HSE06's valence-band top lies 0.67 eV below r²SCAN's, and its conduction-band bottom 0.21 eV above r²SCAN's, whose gap is 0.80 eV with the supercell's settings. These values leave out spin–orbit coupling, which hardly changes the ground state's gap. Unless it is said below, a deep level stays put while those edges move, so its depth changes by that edge's shift.", "The formation energies and levels are from single points in our DFT code with r²SCAN, at the same k-point, on the structures that VASP relaxed: the perfect cell's and the defect's at a charge of 0. The elements' energies are our DFT code's too, as the chemical potentials are. The structures, the spins and the orbitals that decide which states count are VASP's. So are r²SCAN's own gap and band edges above. In our DFT code, Gd's seven 4f electrons are in the valence, with their spins parallel to any others.", "The defect is neutral at every Fermi level, with no level in the gap.", "At a charge of 0, it has 6 O at 2.20 to 2.37 Å, where In had 6 O at 2.12 to 2.24 Å.", "In VASP the 4f electrons of Gd are held in the core, so any band edge, level or trapping that they would bring is left out."]}, "run_times": {"this_property": ["Our DFT code, r²SCAN single point (24 atoms, 36 k-points): 14 s on 4 vCPUs (AMD EPYC).", "Our DFT code, HSE06 single point with band energies (24 atoms, 54 k-points, bands at 4 k-points): 4.3 min on 16 vCPUs (AMD EPYC).", "Our DFT code, r²SCAN single point with band energies (24 atoms, 90 k-points, bands at 4 k-points): 10 s on 16 vCPUs (AMD EPYC).", "Our DFT code, r²SCAN DFPT Γ-point phonons, permittivity and Born charges with their ground state (24 atoms, 80 k-points, further k-points of its own for the field's response): 4.9 min on 16 vCPUs (AMD EPYC).", "pydefect, finite-size charge corrections, 12 runs: 2 to 3 s each on 4 vCPUs (Intel Xeon), summing to 25 s.", "Our DFT code, r²SCAN single point, 2 runs (96 atoms, 1 k-point): 37 s and 6.8 min (spin-polarised) on 4 vCPUs (Intel Xeon).", "Its runs, timed or not, include those on the perfect crystal, and any on an element, but not those behind its hull of competing phases."]}}